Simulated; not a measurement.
{"molecule": "Fe(dmbd)(CO)2", "what": "The cross section and rate for the ionisation of dicarbonyl(2,3-dimethylbutadiene)iron by electrons, with its polarisability, in the gas", "formula": "C8H10FeO2", "ligands": {"dmbd": "2,3-dimethylbutadiene", "CO": "carbonyl"}, "about": "Each species is calculated as one molecule in vacuum, in its lowest form found. Molecules are chosen to fill series, and some have never been made.", "series": ["The ions of Fe(CO)2L (L neutral), in the gas", "The ions of Fe(dmbd)(CO)ₙ, in the gas"], "method": {"structure": "The lowest form found of the neutral, a triplet, from starts that the learned potential OrbMol-v2 proposed. It was relaxed in ωB97X-D3(BJ), in PySCF.", "cross_section": "The binary-encounter-Bethe (BEB) model of Kim and Rudd (Phys. Rev. A 50, 3954), a formula with no fitted constant, on the binding and kinetic energies of Hartree–Fock orbitals from PySCF 2.15.1. Those are in def2-TZVP. The level with the largest share (64%) of the orbital that ωB97X-D3(BJ)'s ion lacks is moved to ωB97M-V's vertical ionisation energy, as is any that lies above that, and the others keep Hartree–Fock's energies, which are often too deep. The rates depend strongly on those levels, so they're rougher than the peak. It's the total over all the ions that a collision gives, but leaves out excitation followed by autoionisation. Orbitals of like energies are listed together. Atoms beyond Ne have that basis uncontracted, and SBKJC core potentials, after Huo and Kim (Chem. Phys. Lett. 319, 576). Ionisation from those cores is left out.", "on_G₀W₀'s_levels": "The same sum, on ωB97X-D3(BJ)'s orbitals in that basis, with their binding energies from PySCF's G₀W₀ (density-fitted, by analytic continuation), and with no level moved. Each estimates a band of the photoelectron spectrum, without spin–orbit coupling, though beyond about 20 eV a real band often breaks up into satellites. Levels that DFT puts deeper than 40 eV only keep DFT's energies, and are marked so. A level's make-up is Löwdin's, in the free atoms' orbitals. Each spin has levels of its own, which only roughly stand for the ion's multiplets.", "dipole_and_polarisability": "ωB97M-V without its VV10 term, in PySCF, with all electrons in x2c-TZVPPall and diffuse functions. The polarisability is the electronic part alone, from the dipole in small static fields."}, "checks_against_measurements": ["On 1 measured peak cross section of a transition metal's compound, BEB on Hartree–Fock's levels is off by 0.30 Å² (2.0%), but that is too few to judge. BEB on G₀W₀'s levels is off by 9.7%.", "The rates, and the cross sections away from the peak, aren't checked.", "On 23 measured first photoelectron bands of transition metals' compounds (mostly closed shells), G₀W₀ is off by a mean of 0.25 eV (2.6%) and at most 0.7 eV, which passes the limit of 5% that was set beforehand. Their deeper levels aren't checked.", "On 16 measured polarisabilities (of hydrides, halides, three metallocenes and OsO4), ωB97M-V is off by a mean of 0.31 Å³ (3.6%), which passes the limit of 6% that was set beforehand, as do its trends. It had no case like this one, so this counts as unchecked."], "doubts": ["Some of these results are doubtful; see the notes after them."], "vertical_ionisation_energy_eV": {"ωB97M-V": 7.2, "PBE0-D3(BJ)": 7.29, "r²SCAN-D4": 7.58, "B2GP-PLYP-D3(BJ)": 7.5}, "Hartree–Fock_orbitals_[binding_eV,kinetic_eV,electrons]": [[6.4, 54.3, 1, "moved to the ionisation energy"], [7.7, 39.0, 1], [8.2, 36.1, 1], [10.3, 105.5, 1, "moved to the ionisation energy"], [10.9, 78.1, 1], [11.3, 41.6, 1], [12.7, 32.3, 1], [12.8, 99.3, 1], [13.6, 45.0, 1], [13.9, 35.0, 2], [13.9, 46.9, 1], [14.5, 76.9, 1], [14.6, 40.5, 1], [14.9, 30.7, 2], [15.0, 44.9, 1], [15.1, 58.7, 1], [15.2, 126.2, 1], [15.3, 29.1, 1], [15.7, 26.9, 1], [15.7, 45.6, 1], [16.0, 67.7, 1], [16.4, 31.8, 1], [16.4, 89.3, 1], [16.6, 67.4, 1], [16.7, 51.4, 3], [17.0, 45.6, 1], [17.1, 31.5, 1], [17.1, 71.5, 1], [17.2, 52.5, 1], [17.7, 52.7, 2], [17.9, 142.0, 1], [18.0, 51.7, 1], [18.1, 28.7, 1], [18.5, 44.6, 1], [18.5, 97.3, 2], [18.9, 52.2, 1], [19.0, 36.9, 1], [19.3, 114.8, 1], [21.4, 70.2, 2], [22.0, 68.8, 2], [22.7, 41.3, 1], [23.1, 36.4, 1], [25.1, 39.3, 2], [26.3, 34.8, 2], [28.1, 38.5, 2], [31.1, 38.3, 2], [40.5, 77.5, 3], [41.0, 78.0, 1], [68.1, 102.4, 2], [69.2, 101.8, 1], [79.5, 105.3, 2], [81.2, 105.7, 1], [109.9, 55.8, 1], [119.6, 56.8, 1], [306.6, 436.0, 16], [561.6, 794.4, 4]], "BEB_cross_section_Å²": {"8 eV": 0.151, "10 eV": 0.879, "12 eV": 1.62, "15 eV": 2.93, "20 eV": 6.64, "30 eV": 13.3, "50 eV": 19.7, "70 eV": 21.6, "100 eV": 21.7, "200 eV": 18.2, "500 eV": 11.2, "1000 eV": 6.95}, "its_peak": {"eV": 86, "Å²": 21.9}, "BEB_rate_coefficient_for_Maxwellian_electrons_m³_per_s": {"kT = 2 eV": {"value": 9.5e-16, "with_the_methods'_highest_and_lowest_ionisation_energies": [8.5e-16, 9.5e-16]}, "kT = 3 eV": {"value": 5.3e-15, "with_the_methods'_highest_and_lowest_ionisation_energies": [4.9e-15, 5.3e-15]}, "kT = 5 eV": {"value": 2.8e-14, "with_the_methods'_highest_and_lowest_ionisation_energies": [2.7e-14, 2.8e-14]}, "kT = 10 eV": {"value": 1.4e-13, "with_the_methods'_highest_and_lowest_ionisation_energies": [1.4e-13, 1.4e-13]}}, "on_G₀W₀'s_levels": {"G₀W₀_levels_[binding_eV,kinetic_eV,electrons,make-up]": [[7.3, 138.9, 2, "75% Fe 3d"], [7.4, 73.0, 1, "52% C 2p, 35% Fe 3d"], [7.6, 63.9, 1, "71% C 2p"], [8.1, 115.9, 1, "49% Fe 3d, 30% C 2p"], [8.6, 126.3, 1, "59% Fe 3d, 22% C 2p"], [8.8, 162.6, 1, "85% Fe 3d"], [9.1, 161.1, 1, "79% Fe 3d"], [9.2, 49.5, 1, "78% C 2p"], [10.1, 119.9, 1, "55% Fe 3d, 39% C 2p"], [10.9, 66.7, 1, "59% C 2p, 24% Fe 3d"], [11.1, 35.0, 1, "78% C 2p"], [12.5, 36.6, 3, "72% C 2p, 24% H 1s"], [12.6, 43.1, 1, "60% C 2p, 30% H 1s"], [13.5, 33.6, 3, "66% C 2p, 29% H 1s"], [13.6, 30.1, 1, "61% C 2p, 35% H 1s"], [13.9, 40.6, 1, "61% C 2p, 27% H 1s"], [14.0, 30.1, 1, "62% C 2p, 32% H 1s"], [14.4, 27.5, 2, "61% C 2p, 34% H 1s"], [14.5, 43.9, 1, "44% C 2p"], [14.7, 50.1, 1, "37% C 2p, 25% C 2s"], [14.7, 69.6, 1, "30% C 2s, 25% C 2p"], [14.8, 38.5, 1, "54% C 2p, 21% H 1s"], [15.4, 35.2, 2, "64% C 2p"], [15.7, 53.2, 8, "60% O 2p, 31% C 2p"], [16.1, 39.1, 3, "53% C 2p"], [16.2, 32.7, 1, "59% C 2p"], [16.7, 37.7, 2, "48% C 2p, 26% H 1s"], [18.8, 68.9, 4, "50% O 2p, 22% C 2s"], [19.8, 37.5, 2, "38% C 2p, 34% C 2s"], [21.6, 39.9, 2, "51% C 2s, 30% H 1s"], [22.7, 35.4, 2, "43% C 2s, 28% C 2p"], [23.9, 39.0, 2, "58% C 2s, 21% C 2p"], [26.1, 38.9, 2, "70% C 2s"], [34.7, 78.9, 4, "58% O 2s"], [61.4, 102.9, 3, "99% Fe 3p", "DFT's"], [64.5, 104.1, 3, "99% Fe 3p", "DFT's"], [96.9, 55.8, 1, "96% Fe 3s", "DFT's"], [99.7, 56.3, 1, "96% Fe 3s", "DFT's"], [280.5, 435.5, 16, "99% C 1s", "DFT's"], [525.3, 793.7, 4, "100% O 1s", "DFT's"]], "BEB_cross_section_Å²": {"8 eV": 0.134, "10 eV": 0.853, "12 eV": 1.81, "15 eV": 3.85, "20 eV": 9.04, "30 eV": 17.2, "50 eV": 24.3, "70 eV": 26.3, "100 eV": 26.2, "200 eV": 21.8, "500 eV": 13.4, "1000 eV": 8.25}, "its_peak": {"eV": 82, "Å²": 26.5}, "BEB_rate_coefficient_for_Maxwellian_electrons_m³_per_s": {"kT = 2 eV": 1.1e-15, "kT = 3 eV": 6.4e-15, "kT = 5 eV": 3.6e-14, "kT = 10 eV": 1.8e-13}, "agreement": "Its first level, at 7.28 eV, is 1% above ωB97M-V's vertical ionisation energy. Its peak is 21% above that on Hartree–Fock's levels, and its rate at kT = 3 eV is 22% above theirs."}, "in_ωB97M-V": {"dipole_moment_D": 1.33, "mean_polarisability_Å³": 20.2}, "atoms_in_ωB97X-D3(BJ)_Å": "Fe 0.000 0.000 0.000; C 0.513 0.124 -2.047; C -0.562 -0.772 -1.845; C -0.439 -2.214 -2.286; C -1.727 -0.313 -1.112; C -2.853 -1.262 -0.766; C -1.746 1.014 -0.624; H 1.437 -0.279 -2.473; H 0.346 1.185 -2.247; H 0.614 -2.463 -2.486; H -0.825 -2.931 -1.549; H -1.000 -2.367 -3.223; H -3.529 -1.370 -1.630; H -3.445 -0.863 0.070; H -2.507 -2.268 -0.490; H -1.321 1.842 -1.197; H -2.563 1.298 0.046; C 1.012 1.320 0.784; O 1.631 2.160 1.245; C -0.067 -1.640 0.920; O -0.180 -2.673 1.391", "notes_on_the_results": {"doubts": ["The methods disagree on the spin of Fe(dmbd)(CO)2: the singlet is lower in r²SCAN-D4 and B2GP-PLYP-D3(BJ), by up to 0.96 eV. The relaxed Fe(dmbd)(CO)2 is taken as the triplet in every method.", "In the reference determinant of B2GP-PLYP-D3(BJ), Fe(dmbd)(CO)2 is a mixture of spins (⟨S²⟩ is 2.72, against 2.00 for a pure triplet), which makes B2GP-PLYP-D3(BJ) less sure.", "In the reference determinant of B2GP-PLYP-D3(BJ), Fe(dmbd)(CO)2⁺ at the neutral's structure is a mixture of spins (⟨S²⟩ is 4.18, against 3.75 for a pure quartet), which makes B2GP-PLYP-D3(BJ) less sure."]}, "run_times": ["ωB97X-D3(BJ) relaxations of a neutral species, with its vibrations, and its single points in four functionals and with spin–orbit coupling, and its ions at that structure, its Hartree–Fock orbitals and its dipole in small fields, in PySCF (21 atoms): 2,699 s on 16 vCPUs (AMD EPYC).", "ωB97X-D3(BJ) single points of a neutral and its cation, with the neutral's Hartree–Fock orbitals and G0W0 levels, in PySCF (21 atoms): 539 s on 16 vCPUs (AMD EPYC)."]}